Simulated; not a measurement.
{"formula": "CdZn4Te4Se", "space_group": "Imm2", "property": "point defect", "of": {"defect": "N on Se's site"}, "method": {"name": "HSE06 supercell at one k-point, with the atoms held where r²SCAN+rVV10 left them after a search in PBEsol, and corrected for its size", "program": "VASP 6.6.1, with our DFT code for the band gap and the permittivities, and pydefect 0.10.1 for the correction"}, "notes": ["Charges from +1 to −1 were calculated, in a supercell of 50 atoms whose images lie 10.5 Å apart. There, at one mean-value k-point, away from Γ, VASP relaxed ten defect structures with PBEsol, and then, with r²SCAN+rVV10, the best at each charge that the defect held. A relaxation stops, often at its first step in the second functional, once it is predicted to gain under 4 meV more in the first or 8 meV in the second, and that gain is counted. One that runs out of steps may have up to 50 meV left. The size correction (after Kumagai and Oba) uses a static permittivity of 10.3.", "Only the nearest neighbours are listed, so longer bonds may be left out.", "A shallow level's depth isn't the hybrid's own, since the model takes its mass and permittivity from the study in r²SCAN.", "The remaining notes are on the crystal's structure and ground state.", "The gap in r²SCAN+rVV10 is typically 20 to 30% too narrow, by our tests.", "With spin–orbit coupling a gap in r²SCAN+rVV10 is usually too narrow, so it needn't be nearer the real one than the gap without."], "caution": "Some of these results are doubtful; see the notes after them.", "structure": {"cell": {"a": 4.304, "b": 21.417, "c": 6.097}, "sites": [["Cd", "2a", 0, 0, 0], ["Zn", "4d", 0, 0.2029, 0.0334], ["Zn", "4d", 0, 0.4032, 0.0313], ["Te", "4d", 0, 0.1029, 0.2845], ["Te", "4d", 0, 0.3027, 0.2844], ["Se", "2b", 0, 0.5, 0.2459]], "relaxed_in": "r²SCAN+rVV10", "starting_structure": "a calculated one, made by putting other elements into a structure from the Materials Project or the Crystallography Open Database and relaxing it with the learned potential PET-OMat"}, "values": {"host_band_gap_eV": 2.03, "stable_charges": [0, -1], "transition_levels": [{"charges": "0/-1", "above_valence_band_eV": 0.04, "below_conduction_band_eV": 1.98, "kind": "shallow acceptor"}]}, "ground_state": {"method": "r²SCAN+rVV10", "program": "our DFT code", "energy_above_hull_meV_per_atom": 13, "magnetic_order": "none"}, "notes_on_the_results": {"notes": ["VASP then ran HSE06 on two of the defect's structures and on the perfect cell, with the atoms held. Those are the states that were stable in r²SCAN or might become so, and the hybrid hasn't tested any other charge. The valence-band top is the perfect cell's highest level, moved by r²SCAN's step from its k-point to the true top, and the gap of 2.0 eV is HSE06's by our DFT code. These values leave out spin–orbit coupling, which narrows the ground state's gap by 0.23 eV.", "As the Fermi level rises through the gap, the defect's charge goes from 0 to −1. (0/−1) is shallow: no deeper state of its hole was found, and a hydrogen-like model with a calculated band mass of 0.35 free-electron masses binds it by roughly 0.045 eV. No positive state was found to be stable in the gap.", "Counting from the valence-band top, the study from r²SCAN+rVV10's energies, in the same gap, has (0/−1) shallow, about 0.045 eV from the valence-band top by a hydrogen-like model.", "At a charge of −1, it has 2 Zn at 1.94 Å and 2 Cd at 2.20 Å, where Se had 2 Zn at 2.45 Å and 2 Cd at 2.65 Å.", "In HSE06 some of the charge is in a band at a charge of 0, so that state is left out.", "These further numbers aren't settled. A state at a charge of 0 isn't counted, since some of the charge is in a band. If it is counted, then by HSE06's own states, at 0 and −1, (0/−1) lies 0.00 eV above the valence-band top. The energy of so spread a hole depends on the cell. At its one k-point, the perfect crystal's highest filled level lies 0.27 eV below the valence-band top, and the hole gains up to 0.09 eV by exchange with itself."], "on_the_method": {"known_error": "Only two deep acceptors' levels were checked, which were 0.06 and 0.13 eV deeper than measured."}}, "run_times": {"this_property": ["Our DFT code, r²SCAN single point, 2 runs (10 atoms): 8 s (36 k-points) and 19 s (200 k-points) on 4 vCPUs (AMD EPYC 9R45).", "Our DFT code, r²SCAN single point with band energies, 2 runs (10 atoms, 36 k-points): 14 s (bands at 4 k-points) and 42 s (bands at 60 k-points) on 4 vCPUs (Intel Xeon).", "Our DFT code, HSE06 single point (10 atoms, 48 k-points): 87 s on 16 vCPUs (AMD EPYC).", "Our DFT code, r²SCAN single point with band energies (10 atoms, 100 k-points, bands at 4 k-points): 13 s on 4 vCPUs (AMD EPYC).", "Our DFT code, r²SCAN DFPT Γ-point phonons, permittivity and Born charges with their ground state (10 atoms, 64 k-points, 432-point k-mesh for the density and further k-points of its own for the field's response): 2.0 min on 16 vCPUs (AMD EPYC).", "pydefect, finite-size charge corrections, 10 runs: 2 to 4 s each on 4 vCPUs, summing to 24 s.", "Its runs, timed or not, include those on the perfect crystal, and the semilocal search for the defect's structures."]}}